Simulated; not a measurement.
{"step": "cyclo[CH(SiCl3)CHCHCHCH]* → cyclo[CH(SiCl2)CHCHCHCH]* + Cl*", "face": "tetragonal MoSi₂(110)", "about": "Part of a network of reactions for the thermal atomic layer deposition of MoSi2 on itself. The slab was cut from the crystal at rev-vdW-DF2's lattice (a = 3.215, c = 7.867 Å), and is 6.8 Å thick, with its lowest 50% of atoms held and Mo and Si outermost. In rev-vdW-DF2 its surface energy is 8% above that of the lowest face that was tried, (112), at chemical potentials midway between those of the film's equilibria with its two neighbouring solids. In rev-vdW-DF2's tests of this slab with Cl, CO and an adatom, a finer k-mesh than the energies' moved an energy of adsorption by up to 0.005 eV (0.2%), a wider cell (where the site was the same) by 0.007 eV (0.3%), and more held layers by 0.04 eV (2.1%), where the percentages are of those energies' mean size. The film is taken to be this form of the crystal, though it may grow in another, or be amorphous.", "method": "Plane-wave PAW DFT in our DFT code. rev-vdW-DF2 made the structures and vibrations, from starts that learned potentials proposed, and r²SCAN+rVV10, optB88-vdW and RPBE are single points on those structures. optB88-vdW is close kin to rev-vdW-DF2, so their agreement shows little, and RPBE has no dispersion, so it binds large fragments too weakly. A star marks what is adsorbed. Each fragment is alone in its cell on a clean face, where a film that grows is crowded and rough. Energies are electronic, with no zero-point energy unless they say so. The slab is Mo28Si56, with its lowest 42 atoms held, in a cell of 1.25 nm² by 25 Å, with a dipole correction. Its k-mesh is 2×2 shifted for structures and 3×3 for energies, which are extrapolated from a Gaussian smearing of 0.2 eV. Each energy had a search for lower electronic states. rev-vdW-DF2's also tested for a magnet, and the other methods have spin only where it found one. Wavenumbers are with the slab held still, so by the reduced mass the stretch of a bond to one of its atoms is too low, by up to about half where that atom is much the lighter. Reactants and products are each at their lowest found, and apart, from runs that aren't among those timed here. For a metal complex that any cycle doses, a whole silane, H2, O2, O3 and N2O, that is only among the forms in which it lands from the gas. Free molecules and solids were relaxed in rev-vdW-DF2 too, in cells and meshes of their own, and each method has one cutoff for them and the slab. Atoms count as bonded within 1.22 times the sum of their covalent radii plus 0.1 Å, and hollows of different stacking aren't told apart.", "search": "The learned potential PET-MAD began 18 scans and 40 guesses with the bonds half made, and refined the lowest, which it also tried at 24 other places. Another learned potential climbed from 32 copies of the lowest tops. A second search began from a low pose of cyclo[CH(SiCl3)CHCHCHCH]* that DFT had relaxed, and DFT also tried pulling that apart. DFT tried 3 of the lowest paths, and a lower one may exist. Moves between sites and conformers are taken to be faster than the step. One calculator jumped between all these structures, which is the likely cause of any warning on its trajectory's energy.", "known_errors": ["Against 15 barriers of small molecules on Ru, Rh, Ir and NiAl, derived from measurements (three are those of functionals that match molecular beams, one of them RPBE), the mean absolute error was 0.41 eV (46% of the mean size) in rev-vdW-DF2, 0.50 (55%) in r²SCAN+rVV10, 0.35 (39%) in optB88-vdW and 0.16 (18%) in RPBE. On average rev-vdW-DF2 put the 7 from the gas 0.56 eV (77%) too low, the 5 splittings on the surface 0.29 eV (31%) too low and the 3 recombinations 0.28 eV (22%) too high. In rev-vdW-DF2, 29 differences between them of over 0.2 eV (0.87 on average) were 58% off, and 86% had the right sign. So rev-vdW-DF2 missed our pass mark (0.2 eV and 25%, with differences under 50% off and 85% right in sign). RPBE met it. Trends between faces are barely tested. No measured case had a halogen, a precursor or a large ligand, or was on Mo or a silicide.", "A random 162 steps were searched again on PET-MAD alone, about three times as hard and from another seed. In rev-vdW-DF2 its top was over 0.1 eV lower (about 14% of a typical barrier) in 24, and that much higher in 11. Only 10 of the lower ones were converged saddles that lead to the products, and those were at most 0.5 eV lower.", "As a test of the program alone, VASP made r²SCAN+rVV10 single points on the same structures for 1099 steps of smaller fragments without spin. Its barriers differed from our DFT code's by a mean 0.004 eV (0.6% of their mean size), and by at most 0.03."], "outcome": "The top is a saddle that was converged on DFT's forces, with a negative curvature along its mode. DFT relaxations from its two sides gave the structures before and after it. Those could stop at 0.05 eV/Å, so either may be a shelf and no true minimum. It's the highest point of a path of several stages, not all of which DFT followed. The saddle's mode hardly changes the reacting Si–Cl distance, so it's mainly another motion, such as a turn, a slide or an approach to the slab.", "top_above_the_reactants_eV": {"rev-vdW-DF2": 0.4, "r²SCAN+rVV10": 0.65, "optB88-vdW": 0.49, "RPBE": 1.09, "range": "0.69 eV, 105% of their mean size (0.25 eV without RPBE)"}, "top_above_the_free_molecule_eV": {"rev-vdW-DF2": -1.42, "r²SCAN+rVV10": -1.28, "optB88-vdW": -1.28, "RPBE": 0.79, "range": "2.21 eV, 185% of their mean size (0.14 eV without RPBE)", "signs": "differ, but only by RPBE's"}, "reaction_energy_eV": {"rev-vdW-DF2": -1.52, "r²SCAN+rVV10": -1.35, "optB88-vdW": -1.45, "RPBE": -0.85, "range": "0.67 eV, 52% of their mean size (0.17 eV without RPBE)", "signs": "agree"}, "rates": {"about": "By transition-state theory, at kT/h over the highest in free energy of the top and the two sides, with no tunnelling, diffusion or count of equivalent paths. Where two fragments meet, a constant is per site, and is to be multiplied by both coverages. The adsorbate's atoms vibrate harmonically on a rigid slab, with imaginary modes and those under 50 cm⁻¹ raised to that, which understates the entropy of what is loosely bound.", "°C": [200, 300, 400], "forward": {"rev-vdW-DF2_zero_point_change_to_the_top_eV": -0.02, "rev-vdW-DF2_prefactor_over_the_top_at_300_°C_per_s": "7.9e+11", "log10_rate_constant_per_s": {"rev-vdW-DF2": [7.8, 8.5, 9.1], "r²SCAN+rVV10": [5.1, 6.3, 7.2], "optB88-vdW": [6.9, 7.8, 8.4], "RPBE": [0.4, 2.4, 3.9], "range": [7.4, 6.1, 5.2], "range_without_RPBE": [2.7, 2.2, 1.9]}}, "backward": {"rev-vdW-DF2_zero_point_change_to_the_top_eV": 0.02, "rev-vdW-DF2_prefactor_over_the_top_at_300_°C_per_s": "8.4e+11", "log10_rate_constant_per_s": {"rev-vdW-DF2": [-8.7, -5.1, -2.6], "r²SCAN+rVV10": [-9.6, -5.8, -3.2], "optB88-vdW": [-9.0, -5.3, -2.8], "RPBE": [-9.1, -5.4, -2.8], "range": [0.9, 0.7, 0.6], "range_without_RPBE": [0.9, 0.7, 0.6]}}, "from_the_gas": {"about": "Of an ideal gas that is trapped at every collision, and then either leaves or takes this step, on 15 sites a nm².", "collisions_per_site_and_s_at_10_Pa": [5700.0, 5200.0, 4800.0], "log10_chance_per_collision": {"rev-vdW-DF2": [0.0, 0.0, 0.0], "r²SCAN+rVV10": [0.0, 0.0, 0.0], "optB88-vdW": [0.0, 0.0, 0.0], "RPBE": [-16.2, -14.7, -13.6], "range": [16.2, 14.7, 13.6], "range_without_RPBE": [0.0, 0.0, 0.0]}}}, "in_rev-vdW-DF2": {"apart": {"cyclo[CH(SiCl3)CHCHCHCH]*": "C to 1 Si (×2); C to 1 Mo (×2)", "Cl*": "Cl to 1 Mo", "cyclo[CH(SiCl2)CHCHCHCH]*": "Si to 1 Mo and 1 Si; Cl to 1 Mo; C to 1 Si (×2); C to 1 Mo (×2)"}, "along_the_path": {"before": {"eV_against_the_top_on_the_structures_mesh": -0.02, "parting_Si2–Cl3_Å": 2.1, "bonded": "Cl to 1 Mo (×2); C to 1 Mo (×3); C to 1 Si"}, "top": {"eV_against_the_top_on_the_structures_mesh": 0.0, "parting_Si2–Cl3_Å": 2.12, "bonded": "Cl to 1 Mo (×2); C to 1 Mo (×3); C to 1 Si"}, "after": {"eV_against_the_top_on_the_structures_mesh": -0.8, "parting_Si2–Cl3_Å": 3.02, "bonded": "Si to 1 Mo and 1 Si; Cl to 1 Mo and 1 Si; Cl to 1 Mo; C to 1 Mo (×3); C to 1 Si"}}, "at_the_top": {"bonds_to_the_slab_Å": {"Cl3–Mo(s)": [2.66], "Cl4–Mo(s)": [2.63], "C7–Mo(s)": [2.42], "C9–Mo(s)": [2.23], "C11–Mo(s)": [2.41], "C13–Si(s)": [1.99]}, "own_bonds_Å": {"Cl1–Si2": 2.08, "Si2–Cl3": 2.12, "Si2–Cl4": 2.17, "Si2–C5": 1.88, "C5–C7": 1.53, "C7–C9": 1.43, "C9–C11": 1.45, "C5–C13": 1.54, "C11–C13": 1.53}, "bader_charge_e": -1.19, "bader_charges_e": {"Cl1": -0.73, "Si2": 2.55, "Cl3": -0.73, "Cl4": -0.71, "C5": -0.67, "C7": -0.17, "C9": -0.17, "C11": -0.24, "C13": -0.5}, "work_function_eV": {"clean": 4.45, "with_it": 4.21}, "d_band_centre_of_the_bonded_atoms_when_clean_eV": -0.11, "largest_move_of_a_slab_atom_Å": 0.47, "wavenumbers_cm-1": "74i 59 81 97 105 122 139 177 205 227 263 281 290 339 414 458 475 496 586 629 701 760 794 852 893 925 941 986 1014 1027 1050 1134 1156 1199 1217 1299 1321 2832 2948 3022 3049 3066", "structure_Å": "Cl1 0.00 0.00 4.99; Si2 -0.03 0.50 2.97; Cl3 2.05 0.26 2.59; Cl4 -1.65 -0.85 2.46; C5 -0.55 2.30 2.86; H6 -0.63 2.50 3.95; C7 -1.90 2.66 2.25; H8 -2.79 2.08 2.55; C9 -1.94 4.09 2.21; H10 -2.77 4.72 2.52; C11 -0.58 4.52 2.03; H12 -0.31 5.55 2.30; C13 0.40 3.38 2.29; H14 1.21 3.62 2.99; Mo(s) 1.85 0.59 -0.04; Mo(s) -2.38 -0.82 -0.07; Mo(s) -1.63 3.63 0.05; Si(s) 1.11 3.08 0.46"}}, "notes": ["cyclo[CH(SiCl3)CHCHCHCH]* is taken as it lands from the gas, with no full bond from its Si to the slab. A form with one may be much lower, and may be the one in which it lands on another face."], "run_times": ["a search for a fragment's poses with the learned potential PET-MAD (98 atoms): 791 s on 16 vCPUs (AMD EPYC).", "a search for a step's saddles with the learned potential PET-MAD, 2 runs (98 atoms): 1,295 to 3,071 s each on 16 vCPUs (AMD EPYC, Intel Xeon).", "rev-vdW-DF2 search for a saddle and its ends in our DFT code, with the learned potential PET-MAD choosing the steps, 4 runs (98 atoms): 504 to 3,066 s each on 16 vCPUs (AMD EPYC, Intel Xeon).", "rev-vdW-DF2 relaxation of a slab in our DFT code (84 atoms): 23 s on 16 vCPUs (AMD EPYC).", "rev-vdW-DF2 single point on a slab in our DFT code, with a search for lower electronic states, 3 runs (84 to 98 atoms): 23 to 344 s each on 16 vCPUs (AMD EPYC).", "r²SCAN+rVV10 single point on a slab in our DFT code, with a search for lower electronic states, 2 runs (84 to 98 atoms): 89 to 266 s each on 16 vCPUs (AMD EPYC, Intel Xeon).", "optB88-vdW single point on a slab in our DFT code, with a search for lower electronic states, 2 runs (84 to 98 atoms): 34 to 67 s each on 16 vCPUs (AMD EPYC).", "RPBE single point on a slab in our DFT code, with a search for lower electronic states, 2 runs (84 to 98 atoms): 37 to 103 s each on 16 vCPUs (AMD EPYC, Intel Xeon).", "searches for saddles and their ends with a learned potential, and not DFT (98 atoms): 26 s on one shared H100.", "rev-vdW-DF2 force constants of an adsorbate by finite differences in our DFT code, 3 runs (98 atoms): 381 to 1,014 s each on 16 vCPUs (AMD EPYC, Intel Xeon)."]}